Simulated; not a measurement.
{"formula": "C12H11IN2S", "space_group": "Cc", "property": "effective masses", "method": {"name": "r²SCAN+rVV10 without spin–orbit coupling or phonons, as the bare bands' conductivity masses, averaged over each edge's carriers at 300 K", "program": "The DFT code and BoltzTraP2 26.3.1"}, "notes": ["A carrier's mass is the harmonic mean over directions.", "The distance to the next band is the least at one k-point, among the states within 0.1 eV of the edge.", "Spin–orbit coupling on its heavy atoms can change the masses markedly.", "Values are capped at 50 mₑ. A heavier mass is only rough, and the interpolation's noise can make it far too light.", "Coordinates of k are in the reciprocal axes of the conventional cell.", "The remaining notes are on the crystal's structure and ground state.", "In a crystal of molecules, the gap in r²SCAN+rVV10 was typically 35 to 45% narrower than by G₀W₀ in our tests.", "With spin–orbit coupling a gap in r²SCAN+rVV10 is usually too narrow, so it needn't be nearer the real one than the gap without."], "caution": "Some of these results are doubtful; see the notes after them.", "values": {"electron_mass_mₑ": 6.4, "electron_masses_by_direction_mₑ": {"at 14° from [101]": 3.8, "at 4° from [10−1]": 5.9, "along b": 25}, "electron_density_of_states_mass_mₑ": 5.9, "effective_density_of_conduction_states_at_300_K_per_cm3": 3.6e+20, "conduction_bottom_at": "Γ", "distance_to_the_next_conduction_band_eV": 0.0, "hole_mass_mₑ": 3.4, "hole_masses_by_direction_mₑ": {"along [101]": 1.1, "along b": "over 50", "at 10° from [10−1]": "over 50"}, "hole_density_of_states_mass_mₑ": 7.2, "effective_density_of_valence_states_at_300_K_per_cm3": 4.8e+20, "valence_top_at": "Γ", "distance_to_the_next_valence_band_eV": 0.02}, "structure": {"cell": {"a": 6.217, "b": 29.583, "c": 7.286, "beta": 115.3}, "sites": [["C", "4a", 0, 0.0055, 0], ["C", "4a", -0.0012, 0.294, 0.1442], ["C", "4a", 0.0508, 0.4759, 0.9407], ["C", "4a", 0.0619, 0.3784, 0.0955], ["C", "4a", 0.0714, 0.2559, 0.0853], ["C", "4a", 0.0938, 0.4783, 0.4346], ["C", "4a", 0.1871, 0.3969, 0.9984], ["C", "4a", 0.2074, 0.3228, 0.9777], ["C", "4a", 0.233, 0.4444, 0.9788], ["C", "4a", 0.3179, 0.4635, 0.4618], ["C", "4a", 0.401, 0.3635, 0.7965], ["C", "4a", 0.4592, 0.4597, 0.0108], ["H", "4a", 0.0399, 0.2211, 0.1102], ["H", "4a", 0.0855, 0.1472, 0.3805], ["H", "4a", 0.1036, 0.0644, 0.5501], ["H", "4a", 0.1749, 0.0175, 0.0243], ["H", "4a", 0.3088, 0.3418, 0.6648], ["H", "4a", 0.3532, 0.4279, 0.4514], ["H", "4a", 0.3956, 0.2019, 0.7309], ["H", "4a", 0.3963, 0.3978, 0.7434], ["H", "4a", 0.3748, 0.0361, 0.4133], ["H", "4a", 0.4525, 0.046, 0.908], ["H", "4a", 0.4766, 0.1065, 0.6817], ["N", "4a", 0.0769, 0.3322, 0.0809], ["N", "4a", 0.2764, 0.3615, 0.9253], ["S", "4a", 0.2399, 0.2662, 0.9505], ["I", "4a", 0.234, 0.1435, 0.9569]], "relaxed_in": "r²SCAN+rVV10", "starting_structure": "a measured one from the Crystallography Open Database"}, "ground_state": {"method": "r²SCAN+rVV10", "program": "dft", "energy_above_hull_meV_per_atom": 228, "magnetic_order": "none"}, "notes_on_the_results": {"notes": ["Holes, whose edge lies at Γ: 1.15 mₑ along [101], 140 along b and 180 at 10° from [10−1], with a harmonic mean of 3.41. Their density-of-states mass, with all bands and valleys, is 7.18 mₑ. At the edge's own wavevector, the next band lies 0.04 eV lower. Among the states within 0.1 eV of the edge, that vertical distance falls to about 0.02 eV.", "With spin–orbit coupling the valence top is at a point near k = (0.18, 0.01, −0.21), so the holes' masses may differ from these.", "The remaining notes are on the crystal's structure and ground state.", "Its volume ends 5% smaller than in the measured structure from which it began. The calculation leaves out thermal and zero-point expansion."], "on_the_method": {"known_error": "We have no test on crystals of molecules or on bands as narrow as its electrons' and holes', whose masses depend strongly on the functional, and whose real carriers often hop as small polarons."}}, "run_times": {"this_property": ["r²SCAN+rVV10 single point with band energies, 5 runs (54 atoms, 24 k-points): from 45 s (bands at 47 k-points) to 8.4 min (bands at 320 k-points) on 16 vCPUs (Intel Xeon), summing to 20 min.", "BoltzTraP2, band interpolation and Boltzmann transport (54 atoms, 11 bands, 552 irreducible k-points): 5 s on 4 vCPUs (AMD EPYC).", "Together these used 5.4 vCPU-hours."]}}